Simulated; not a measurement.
{"formula": "V12Ga3Al", "space_group": "Pmmm", "property": "electric field gradients and quadrupole couplings", "method": {"name": "r²SCAN", "program": "dft", "known_error": "In our tests on 74 crystals, none a known magnet or with a U, 83 quadrupole couplings lay typically 10% from the measured ones, but small ones can be far off, and in four salts with nearly degenerate d orbitals Fe's Mössbauer splittings were mostly 1.6 to 3 times too large."}, "notes": ["The gradients are for atoms at rest. Vzz is the tensor's principal value of largest size. A coupling is the size of eQVzz/h, for the isotope's tabulated quadrupole moment Q (Stone, IAEA, INDC(NDS)-0833, 2021). A site's number counts its element's sites in the structure's order.", "The gradients are those of the magnetic state, whose order, uneven filling of the orbitals or slight distortion can give a site a gradient or an asymmetry that the structure's symmetry forbids. Where it makes a site's atoms differ, the largest is given. An NQR line leaves out the hyperfine field of that order, which would split it.", "The remaining notes are on the crystal's structure and ground state.", "r²SCAN can give a metal moments that are too large, or that the real one lacks, and can choose the wrong order."], "caution": "Some of these results are doubtful; see the notes after them.", "structure": {"cell": {"a": 4.776, "b": 4.807, "c": 9.66}, "sites": [["V", "2m", 0, 0.2495, 0], ["V", "2n", 0, 0.2503, 0.5], ["V", "2s", 0.5, 0, 0.1252], ["V", "2s", 0.5, 0, 0.3733], ["V", "4x", 0.2534, 0.5, 0.25], ["Ga", "1f", 0.5, 0.5, 0], ["Ga", "2q", 0, 0, 0.25], ["Al", "1h", 0.5, 0.5, 0.5]], "relaxed_in": "r²SCAN", "starting_structure": "a calculated one from the Alexandria database"}, "values": {"sites": {"V1": {"Vzz_1e21_V_per_m2": 1.5, "asymmetry": 0.37, "isotope": "51V", "quadrupole_coupling_size_MHz": 1.89, "highest_NQR_line_MHz": 0.398}, "V2": {"Vzz_1e21_V_per_m2": 1.92, "asymmetry": 0.84, "isotope": "51V", "quadrupole_coupling_size_MHz": 2.42, "highest_NQR_line_MHz": 0.479}, "V3": {"Vzz_1e21_V_per_m2": 0.7, "asymmetry": 0.14, "isotope": "51V", "quadrupole_coupling_size_MHz": 0.88, "highest_NQR_line_MHz": 0.188}, "V4": {"Vzz_1e21_V_per_m2": -0.93, "asymmetry": 0.48, "isotope": "51V", "quadrupole_coupling_size_MHz": 1.17, "highest_NQR_line_MHz": 0.244}, "V5": {"Vzz_1e21_V_per_m2": 1.62, "asymmetry": 0.29, "isotope": "51V", "quadrupole_coupling_size_MHz": 2.03, "highest_NQR_line_MHz": 0.431}, "Ga1": {"Vzz_1e21_V_per_m2": 1.17, "asymmetry": 0.33, "isotope": "69Ga", "quadrupole_coupling_size_MHz": 4.83, "highest_NQR_line_MHz": 2.46}, "Ga2": {"Vzz_1e21_V_per_m2": 0.42, "asymmetry": 0.44, "isotope": "69Ga", "quadrupole_coupling_size_MHz": 1.74, "highest_NQR_line_MHz": 0.896}, "Al": {"Vzz_1e21_V_per_m2": 0.61, "asymmetry": 0.44, "Vzz_axis": "at 66° to its shortest bond (to V)", "isotope": "27Al", "quadrupole_coupling_size_MHz": 2.17, "highest_NQR_line_MHz": 0.629}}}, "ground_state": {"method": "r²SCAN", "program": "dft", "energy_above_hull_meV_per_atom": 49, "magnetic_order": "antiferromagnetic"}, "notes_on_the_results": {"notes": ["By Löwdin's projections, Al's p orbital along the axis of Vzz holds 0.93 electrons, and the two across it 0.95 each on average. These counts move charge from anions to cations, so they compare only between sites with like neighbours, and to about 0.03 electron. In our tests an imbalance of under 0.2 electron followed the gradient poorly.", "At V1, V2, V3, V4, V5, Ga1 and Ga2, a coarser mesh of k-points may change the gradient by up to a quarter, or by 0.04 × 10²¹ V/m² where it is small.", "Where the asymmetry is near 1, Vzz's sign and axis say little.", "The remaining notes are on the crystal's structure and ground state.", "In its magnetic order, a distortion shifts atoms by up to 0.09 Å, which is averaged out in the structure that is given."]}, "run_times": {"this_property": ["r²SCAN single point with electric field gradients, 2 runs (16 atoms, spin-polarised): 8.4 min (432 k-points) and 10 min (900 k-points) on 16 vCPUs (Intel Xeon).", "r²SCAN single point (16 atoms, 512 k-points, spin-polarised): 7.1 min on 16 vCPUs (Intel Xeon).", "Together these used 6.9 vCPU-hours."]}}